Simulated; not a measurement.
{"material": "amorphous Si at 2.378 g/cm³", "nominal_atomic_percent": {"Si": 100.0}, "how_its_cells_were_made": "Learned potentials (NEPs) cooled 6 melts of about 100 atoms (starting temperature 1700 to 2000 K) at 1.5 to 6.8 K/ps, at the stated density. Of several coolings of each, the amorphous one of lowest energy was annealed by the learned potential PET-MAD. The amorphous ones were 6 from NEP89. VASP, in r²SCAN+rVV10 without spin, then relaxed each glass's atoms at 0 K. Springs hindered gas molecules from forming while it was hot. The density is an input. So fast a quench leaves far more dangling bonds than a real film has, and the composition may really crystallise or unmix.", "cell": "Number 3 of 6. One cell's values scatter about the glass's.", "atoms_in_the_cell": {"Si": 100}, "structure": {"method": "A learned potential's quench, last relaxed in r²SCAN+rVV10 by our DFT code.", "cubic_cell_side_angstrom": 12.517, "positions_angstrom": {"Si": [[3.85, 4.73, 11.34], [8.12, 12.23, 10.13], [7.77, 9.92, 4.55], [11.29, 7.4, 10.58], [0.32, 5.92, 9.5], [11.13, 12.03, 0.12], [10.99, 10.98, 9.03], [0.55, 7.43, 7.49], [1.76, 4.62, 6.3], [1.92, 9.15, 8.26], [2.65, 5.79, 9.7], [0.59, 10.36, 9.7], [7.94, 1.48, 8.6], [10.08, 8.77, 9.04], [4.49, 1.87, 0.54], [4.05, 11.12, 10.86], [5.7, 1.82, 9.04], [3.32, 1.21, 7.13], [1.07, 3.42, 2.48], [7.77, 6.09, 11.74], [6.66, 2.49, 12.31], [0.69, 6.65, 3.54], [1.21, 5.53, 1.49], [10.83, 0.11, 3.87], [6.98, 8.29, 11.35], [5.15, 11.97, 8.99], [1.0, 10.21, 4.9], [2.33, 3.31, 4.48], [4.95, 9.31, 2.21], [6.94, 5.51, 1.37], [10.06, 0.64, 1.77], [3.98, 11.37, 2.34], [8.08, 7.32, 2.24], [1.76, 6.78, 5.58], [7.64, 5.96, 5.91], [2.91, 10.01, 6.3], [0.25, 2.12, 8.64], [1.83, 1.11, 5.13], [10.54, 9.83, 0.25], [8.42, 0.39, 6.59], [4.83, 12.12, 0.26], [7.14, 1.69, 2.99], [4.87, 5.64, 2.53], [7.87, 12.44, 1.72], [11.4, 9.9, 5.86], [3.66, 8.29, 0.51], [5.85, 3.66, 10.53], [10.31, 7.01, 2.08], [12.2, 5.38, 12.09], [10.02, 10.41, 4.11], [4.76, 6.86, 7.57], [6.99, 0.18, 12.13], [6.87, 11.19, 6.33], [7.22, 7.67, 4.38], [11.57, 3.18, 12.11], [3.58, 4.83, 7.73], [1.74, 11.43, 1.73], [11.11, 5.75, 3.83], [7.85, 3.4, 1.56], [4.83, 1.9, 2.91], [3.58, 7.87, 9.29], [12.49, 9.09, 11.63], [4.52, 11.76, 6.54], [0.68, 8.86, 3.01], [10.61, 2.36, 5.13], [10.11, 2.93, 1.39], [9.24, 3.41, 8.88], [10.47, 4.04, 6.95], [7.13, 10.71, 8.63], [8.17, 2.13, 5.03], [11.0, 9.2, 2.4], [2.85, 2.67, 11.54], [0.88, 0.06, 12.51], [8.24, 9.13, 0.64], [1.02, 2.29, 0.41], [10.93, 2.25, 10.08], [2.36, 1.48, 9.41], [10.33, 0.05, 10.58], [3.97, 0.18, 4.26], [7.12, 10.32, 2.3], [7.03, 6.64, 8.06], [0.06, 4.27, 7.85], [6.47, 3.8, 5.6], [12.24, 1.16, 6.52], [3.4, 5.96, 0.79], [10.85, 7.93, 6.99], [4.68, 8.86, 11.06], [9.97, 6.03, 5.87], [1.92, 12.0, 10.53], [5.0, 7.64, 3.77], [4.89, 2.99, 7.22], [11.37, 3.52, 3.26], [10.1, 6.43, 12.33], [7.59, 4.96, 9.67], [3.8, 7.9, 5.71], [0.62, 12.17, 3.69], [4.63, 3.89, 4.03], [10.71, 11.9, 6.92], [7.77, 8.57, 9.19], [1.56, 9.24, 0.89]]}}, "density": {"method": "It's an input.", "g_per_cm3": 2.38}, "pressure": {"method": "The static pressure at that density, in r²SCAN+rVV10 by our DFT code.", "known_error": "It was within 1.5 GPa of VASP's in 19 films. It depends on the quench, and isn't a prediction of a deposited film's stress.", "gpa": 2.4}, "thermal_conductivity": {"method": "Calculated by the harmonic theory of Allen and Feldman, in r²SCAN+rVV10 without spin, by our plane-wave PAW DFT code. That relaxed the cell's atoms again at its volume, to 0.003 eV/Å, and found its force constants by perturbation theory, at 500 eV and the k-point (¼, ¼, ¼). They were interpolated to 4×4×4 wavevectors. The long-ranged forces of the Born charges are left out in this cell, where the filled and empty levels at that k-point, which may be a defect's, lie within 0.5 eV, and the levels there are smeared by 0.05 eV. A mode's diffusivity sums its couplings to the others by the heat flux, and we gave that sum's delta function a Gaussian's standard deviation of 1.1 meV, which is four spacings of the lower half of the modes. The modes have Bose–Einstein statistics, and the structure is frozen at every temperature. Anharmonicity, the long free paths of sound waves, any electrons' heat and a film's interfaces are left out.", "known_error": "It failed its check, and can read far too low. For 17 films of silicon nitride, silicon and carbon at room temperature, it gave a median 0.7 of the measured value, and 0.4 to 1.0 for eight in ten. It told them apart no better than one constant does. Hydrogenated silicon came out at a third of the measured value, and a bulk diamond-like carbon at under a tenth. Three carbon films read 0.8 to 1.5 at room temperature, and 0.4 to 0.9 at 100 K.", "cautions": ["Some of these results are doubtful; see the notes after them."], "at_300_k_w_per_m_k": 0.885, "along_x_y_and_z_at_300_k_w_per_m_k": [0.922, 0.8, 0.934], "by_temperature_w_per_m_k": {"100 K": 0.532, "150 K": 0.701, "200 K": 0.796, "250 K": 0.851, "300 K": 0.885, "400 K": 0.923, "500 K": 0.942, "600 K": 0.953}, "notes_on_the_results": {"cautions": ["In this cell, halving or doubling the Gaussian changes the value at 300 K by 15%.", "In this cell, halving or doubling the Gaussian changes the value at 100 K by 20%."]}}, "run_times": ["r²SCAN+rVV10 relaxation, perturbation theory and Allen–Feldman sums in our DFT code (100 atoms): 1,373 s on 16 vCPUs (AMD EPYC)."]}